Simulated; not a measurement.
{"formula": "Cu2FeSiSe4", "space_group": "I-42m", "property": "magnetic ordering temperature, exchange couplings and magnons", "method": {"name": "r²SCAN fit to collinear orders' energies, with a classical Monte Carlo", "program": "The DFT code and UppASD 6.0.2", "known_error": "On insulators in our tests, it came within a quarter of the measured ordering temperature for 8 of 17, and was mostly too high."}, "notes": ["These values belong to the calculated collinear order, which may well not be the real one, and another order would have others.", "The couplings are from the energies of collinear orders, with the relaxed crystal held. 12 runs were made, in cells of up to 32 atoms. The k-meshes have 32 to 64 points.", "The model leaves out anisotropy, which can hold a collinear order against a small gain.", "The Curie–Weiss temperature is much rougher than an ordering temperature, and can have the wrong sign where couplings compete.", "A coupling's neighbours are the number of such pairs that an atom of its first site has, on average.", "With the same couplings, quantum spins S would have mean-field and Curie–Weiss temperatures (S + 1)/S times as large as these classical ones.", "For Cr, Mn, Fe and Ni, r²SCAN's couplings are about 1.2 to 2.2 times too strong (judging by Alaei et al., arXiv:2504.15764). Classical spins order too low, which partly hides that in the temperature.", "The remaining notes are on the crystal's structure and ground state.", "r²SCAN can choose the wrong magnetic order, or give one to a crystal that really has none."], "caution": "Some of these results are doubtful; see the notes after them.", "structure": {"cell": {"a": 5.562, "c": 10.89}, "sites": [["Cu", "4d", 0, 0.5, 0.25], ["Fe", "2a", 0, 0, 0], ["Si", "2b", 0, 0, 0.5], ["Se", "8i", 0.2384, 0.2384, 0.3758]], "relaxed_in": "r²SCAN", "starting_structure": "a calculated one from the Materials Project"}, "values": {"neel_temperature_K": null, "mean_field_temperature_K": null, "curie_weiss_temperature_K": -81, "model_keeps_the_order": false, "magnon_bandwidth_meV": null, "mean_spins_with_what_they_induce_μB": {"Fe": 4.0}, "chief_couplings": [{"pair": "Fe–Fe", "distance_Å": 5.56, "neighbours": 4, "spins": "half opposed", "J_meV": -1.68}, {"pair": "Fe–Fe", "distance_Å": 6.72, "neighbours": 8, "spins": "half opposed", "J_meV": -0.69}, {"pair": "Fe–Fe", "distance_Å": 7.87, "neighbours": 4, "spins": "opposed", "J_meV": -2.17}]}, "ground_state": {"method": "r²SCAN", "program": "dft", "energy_above_hull_meV_per_atom": 19, "magnetic_order": "antiferromagnetic"}, "notes_on_the_results": {"notes": ["They are fitted to E = −Σ J e·e over pairs of unit vectors, so a positive J favours parallel spins. There are 3 couplings, out to 7.9 Å, which take in those of longer bonds. The fit misses the energies by 0.16 meV per spin, where those energies span 15 meV per spin. So large a misfit could hide weak couplings that matter, so the results are rough.", "All of one atom's couplings add up to: Fe +8.67 meV. In such a sum each counts as positive where it favours this order. In the model, parallel spins lie 15 meV per spin above this order, with the structure held.", "Cooled in UppASD, the model ends in a spiral or canted state, 0.14 meV per spin below this order. That gain is 3.2% of the cooled state's energy. In that state the Fe–Fe pairs at 6.72 Å that are parallel in this order have a mean cosine of 0.00, and the Fe–Fe pairs at 6.72 Å that are opposed in this order have a mean cosine of −0.16. The gain is under twice what the fit misses its own energies by, so it doesn't show which state is really lower.", "In a classical Monte Carlo (UppASD) the cooled state orders at 17 K, against 35 K in mean field. Since that state isn't the collinear order that was calculated, neither of its temperatures is given as a value.", "The remaining notes are on the crystal's structure and ground state.", "Without a U, the gap in r²SCAN of a compound with moments on an open d shell can be several times too narrow."]}, "run_times": {"this_property": ["r²SCAN single point, 8 runs (spin-polarised): from 23 s (16 atoms, 64 k-points) to 2.8 min (32 atoms, 36 k-points) on 16 vCPUs (AMD EPYC), summing to 13 min.", "r²SCAN single point, 4 runs (16 atoms, spin-polarised): from 36 s to 89 s (both of those: 60 k-points) on 4 vCPUs (AMD EPYC), summing to 3.8 min.", "UppASD, classical Heisenberg Monte Carlo temperature scan with the model's ground state (2 spins and 16 couplings per cell, supercells of some thousands of spins): 55 s on 16 vCPUs (AMD EPYC).", "Together these used 3.8 vCPU-hours."]}}